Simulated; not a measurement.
{"formula": "Ni2CoSe6", "space_group": "C2/m", "property": "electric field gradients and quadrupole couplings", "method": {"name": "r²SCAN+rVV10", "program": "our DFT code", "known_error": "In our tests on 74 crystals, 83 quadrupole couplings of various elements lay typically 10% from the measured ones, and within 25% four times in five, though small ones can be far off."}, "notes": ["The gradients are for atoms at rest. Vzz is the tensor's principal value of largest size. A coupling is the size of eQVzz/h, for the isotope's tabulated quadrupole moment Q (Stone, IAEA, INDC(NDS)-0833, 2021). A site's number counts its element's sites in the structure's order.", "The gradient at Ni is less sure than the known error says. In our repeats of gradients over 0.3 × 10²¹ V/m² that passed our other checks, our DFT code's and VASP's sizes differed by over a quarter at 17 of 48 sites of Ni and 12 of 44 of Ir, against 4% of all others."], "caution": "Some of these results are doubtful; see the notes after them.", "structure": {"cell": {"a": 10.697, "b": 3.569, "c": 10.618, "beta": 121.68}, "sites": [["Ni", "4i", 0.3332, 0, 0.6672], ["Co", "2a", 0, 0, 0], ["Se", "4i", 0.1061, 0, 0.4385], ["Se", "4i", 0.2266, 0, 0.2249], ["Se", "4i", 0.44, 0, 0.1054]], "relaxed_in": "r²SCAN+rVV10", "starting_structure": "a calculated one from the Alexandria database"}, "values": {"sites": {"Ni": {"Vzz_1e21_V_per_m2": 1.32, "asymmetry": 0.1, "isotope": "61Ni", "quadrupole_coupling_size_MHz": 5.15, "highest_NQR_line_MHz": 2.58}, "Co": {"Vzz_1e21_V_per_m2": 2.8, "asymmetry": 0.09, "Vzz_axis": "at 66° to its shortest bond (to Se)", "isotope": "59Co", "quadrupole_coupling_size_MHz": 28.5, "highest_NQR_line_MHz": 6.09}, "Se1": {"Vzz_1e21_V_per_m2": 8.54, "asymmetry": 0.23}, "Se2": {"Vzz_1e21_V_per_m2": -15.3, "asymmetry": 0.99}, "Se3": {"Vzz_1e21_V_per_m2": -8.58, "asymmetry": 0.67}}}, "ground_state": {"method": "r²SCAN+rVV10", "program": "our DFT code", "energy_above_hull_meV_per_atom": 34, "magnetic_order": "none"}, "notes_on_the_results": {"notes": ["By Löwdin's projections, Co's d orbitals hold 7.83 electrons, and dxy + dx²−y² − (dxz + dyz)/2 − dz² is +0.01, with z along the axis of Vzz. These counts move charge from anions to cations, so they compare only between sites with like neighbours, and to about 0.03 electron. A positive imbalance makes Vzz more positive, but uneven p orbitals, which aren't counted, often outweigh it.", "At Ni, Se1, Se2 and Se3, a coarser mesh of k-points may change the gradient by up to a quarter, or by 0.04 × 10²¹ V/m² where it is small.", "Where the asymmetry is near 1, Vzz's sign and axis say little."]}, "run_times": {"this_property": ["Our DFT code, r²SCAN+rVV10 single point with electric field gradients, 2 runs (9 atoms): 21 s (1,080 k-points) and 41 s (2,500 k-points) on 16 vCPUs (AMD EPYC).", "Our DFT code, r²SCAN+rVV10 single point (9 atoms, 540 k-points): 20 s on 16 vCPUs (AMD EPYC).", "Together these used 22 vCPU-minutes."]}}